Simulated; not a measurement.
{"formula": "Cs2CeBi2S6", "space_group": "C2/m", "property": "effective masses", "method": {"name": "r²SCAN+rVV10 without spin–orbit coupling or phonons, as the bare bands' conductivity masses, averaged over each edge's carriers at 300 K", "program": "The DFT code and BoltzTraP2 26.3.1"}, "notes": ["A carrier's mass is the harmonic mean over directions.", "The distance to the next band is the least at one k-point, among the states within 0.1 eV of the edge.", "A density-of-states mass gives the effective density of states at 300 K, and can lie under the conductivity mass where a band isn't parabolic.", "Spin–orbit coupling on its heavy atoms can change the masses markedly.", "Values are capped at 50 mₑ. A heavier mass is only rough, and the interpolation's noise can make it far too light.", "Coordinates of k are in the reciprocal axes of the conventional cell.", "The remaining notes are on the crystal's structure and ground state.", "r²SCAN leaves the 4f electron of trivalent Ce at the Fermi level, which can make an insulator a metal. A partly filled 4f shell has several states in r²SCAN, and a calculation can end in one that is up to 0.1 eV per atom above the lowest."], "caution": "Some of these results are doubtful; see the notes after them.", "values": {"electron_mass_mₑ": "over 50", "electron_masses_by_direction_mₑ": {"along b": "over 50", "along a": "over 50", "normal to the ab plane": "over 50"}, "electron_density_of_states_mass_mₑ": 33, "effective_density_of_conduction_states_at_300_K_per_cm3": 4.6e+21, "conduction_bottom_at": "zone-boundary point k = (0, 0, 0.5)", "distance_to_the_next_conduction_band_eV": 0.13, "hole_mass_mₑ": 1.2, "hole_masses_by_direction_mₑ": {"at 7° from a": 0.77, "along b": 0.94, "at 7° from the normal to the ab plane": 4.4}, "hole_density_of_states_mass_mₑ": 1.3, "effective_density_of_valence_states_at_300_K_per_cm3": 3.9e+19, "valence_top_at": "zone-boundary point k = (0, 0, 0.5)", "distance_to_the_next_valence_band_eV": 0.4}, "structure": {"cell": {"a": 7.072, "b": 12.265, "c": 8.535, "beta": 106.67}, "sites": [["Cs", "4g", 0, 0.1697, 0], ["Ce", "2c", 0, 0, 0.5], ["Bi", "4h", 0, 0.3326, 0.5], ["S", "4i", 0.2593, 0, 0.3162], ["S", "8j", 0.2255, 0.1626, 0.6842]], "relaxed_in": "r²SCAN+rVV10", "starting_structure": "a calculated one from the Alexandria database"}, "ground_state": {"method": "r²SCAN+rVV10", "program": "dft", "energy_above_hull_meV_per_atom": 9, "magnetic_order": "none"}, "notes_on_the_results": {"notes": ["Electrons, whose edge lies at the zone-boundary point k = (0, 0, 0.5): 1500 mₑ along b, 1600 along a and 26000 normal to the ab plane, with a harmonic mean of 2200. Their density-of-states mass, with all bands and valleys, is 32.5 mₑ. At the edge's own wavevector, the next band lies 0.22 eV higher. Among the states within 0.1 eV of the edge, that vertical distance falls to about 0.13 eV.", "HSE06 puts the conduction bottom at zone-boundary point k = (0, 1, 0), so the electrons' masses may differ from these.", "The gap of these bands, 1.02 eV, is well under HSE06's with spin–orbit coupling, 1.82, so their edges may be other states than the real ones, or have other shapes.", "The conduction band may be cerium's 4f, which r²SCAN misplaces.", "The remaining notes are on the crystal's structure and ground state.", "Spin–orbit coupling narrows the gap in r²SCAN+rVV10 little, if at all. In our tests on such compounds of Pb, Bi or Po, that gap was typically 20 to 30% narrower than HSE06's, which may itself be too wide.", "Its Ce comes out tetravalent, with no moment, which is doubtful in a compound without N, O, F or Cl: in our tests Ce was trivalent in all 30 such compounds that had a gap and a measured structure, though most of their formulas ask for that. So the real crystal, if it exists, may have moments on Ce, and then a narrower gap or none, whatever the method's usual error."], "on_the_method": {"known_error": "We have no test on bands as narrow as its electrons', whose masses depend strongly on the functional, and whose real carriers often hop as small polarons."}}, "run_times": {"this_property": ["r²SCAN+rVV10 single point with band energies, 5 runs (11 atoms, 30 k-points): from 6 s (bands at 55 k-points) to 29 s (bands at 275 k-points) on 16 vCPUs, summing to 84 s.", "r²SCAN+rVV10 single point with band energies (11 atoms, 30 k-points, bands at 1 k-point): 10 s on 4 vCPUs (Intel Xeon).", "BoltzTraP2, band interpolation and Boltzmann transport (11 atoms, 9 bands, 567 irreducible k-points): 6 s on 4 vCPUs (Intel Xeon).", "Together these used 23 vCPU-minutes."]}}